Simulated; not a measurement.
{"formula": "Ca2MgPd2", "space_group": "Immm", "property": "vacancy", "of": {"defect": "Pd vacancy", "charge": 0}, "method": {"name": "r²SCAN supercell, relaxed in a fixed cell", "program": "dft", "known_error": "In 25 pure metals the vacancy's energy was 0.3 eV from the measured one on average and up to 1.1 eV off; no alloy or metallic compound was checked, and of magnetic compounds only two oxides, whose O vacancies were 0.3 and 0.9 eV too high."}, "notes": ["It is in a supercell of 60 atoms that repeats every 10.7 Å.", "In the compound the chemical potential of Pd is at most its element's, and wherever it is lower, the vacancy costs less by as much."], "values": {"formation_energy_with_its_atom_put_in_its_element_eV": 1.94, "the_same_with_no_atom_moved_eV": 2.0, "element_as": "fcc Pd (space group Fm-3m, ferromagnetic in r²SCAN, unlike the real metal; the moments lower that metal by about 10 meV per Pd atom)", "change_of_net_moment_muB": 0.0}, "structure": {"cell": {"a": 4.31, "b": 5.911, "c": 8.889}, "sites": [["Ca", "4i", 0, 0, 0.3003], ["Mg", "2b", 0, 0.5, 0.5], ["Pd", "4g", 0, 0.2654, 0]], "relaxed_in": "r²SCAN", "starting_structure": "a calculated one from the Materials Project"}, "ground_state": {"method": "r²SCAN", "program": "dft", "energy_above_hull_meV_per_atom": 0, "magnetic_order": "none"}, "notes_on_the_results": {"notes": ["Relaxing moves the nearest atoms: 2 Mg by 0.02 Å inwards; 2 Pd by 0.06 Å outwards; 6 Ca by 0.04 Å outwards on average.", "A learned potential (PET-OMat) gave DFT its first guess, and found no other low minimum by pushing the atoms around this vacancy."]}, "run_times": {"this_property": ["The learned potential PET-OMat, relaxations of a supercell with a vacancy (59 atoms, 1 defect position): 27 s on 16 vCPUs (AMD EPYC).", "r²SCAN relaxation in a fixed cell, 2 runs (16 k-points, 4 steps): 34 s (59 atoms) and 37 s (60 atoms) on 16 vCPUs (AMD EPYC).", "r²SCAN single point, 4 runs (59 atoms): from 37 s (16 k-points) to 2.0 min (128 k-points) on 16 vCPUs (AMD EPYC), summing to 5.0 min.", "r²SCAN single point, 2 runs (5 atoms): 8 s (192 k-points) and 26 s (1,536 k-points) on 4 vCPUs (AMD EPYC).", "Together these used 1.8 vCPU-hours.", "Its runs, timed or not, include those on the perfect crystal, but not any shared ones behind its element's energy."]}}